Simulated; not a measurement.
{"what": "The passage of one Bi atom through monolayer 1H-WSe₂ with one Se vacancy in the upper face.", "series": ["Metals through monolayer 1H-WSe₂ with one Se vacancy in the upper face (the metal changes)", "Bi through openings in monolayer 1H-WSe₂ (the opening changes)", "Bi through sheets with one chalcogen vacancy in the upper face (the sheet changes)"], "method": "Plane-wave PAW DFT in our DFT code, with a smooth cutoff about 450 eV, Gaussian smearing of 0.01 eV, a dipole correction and a search for lower electronic states at each minimum and top. Structures, and every value that names no other method, are from r²SCAN+rVV10 on Γ alone, at its own lattice constant. The values of HSE06+rVV10, rev-vdW-DF2, RPBE are single points at those structures, and not their own minima or saddles. HSE06's rVV10 has our DFT code's own fitted damping. RPBE has no dispersion. Each value under energies includes the change that r²SCAN+rVV10 gave on a Γ-centred 3×3 k-mesh. The periodic cell is neutral, with one guest, and the sheet free-standing, with no substrate, metal film or field. Energies are static, with no zero-point or thermal terms, and with collinear spin and no spin–orbit coupling.", "search": "The learned potential PET-MAD-S 1.6 proposed the structures: it dropped the atom on up to ten spots of each face (or of one, where they're alike) and put it at 16 random places in the sheet, all within 2.5 Å of the defect's middle, and relaxed 13 ways through, of which 2 had their minima relaxed in DFT. The minima and tops given here were then relaxed in r²SCAN+rVV10, with every atom free and the cell fixed, the tops by a climbing elastic band. The atom was also dropped into the widest channel in r²SCAN+rVV10 itself. The path is the lowest over all those hops, which may be joined through copies by symmetry. Hops that looked far lower than the highest weren't climbed. No path was tried on which the atom stays behind in place of one of the sheet's, so a lower route may exist.", "lab_check": "The barriers are unchecked, as we found no measured one for a metal's passage through a known opening. Against related measurements, mostly on supported sheets or bulk crystals, r²SCAN+rVV10 missed two of our marks. Taking a top under the free atom's energy plus 0.3 eV as passable, it gave 4 of 5 reported outcomes (3 of them inferred with DFT's help), but not the only one that was blocked, Au at bilayer silica. For K on graphene it gave a binding 46% (0.46 eV) stronger, and a height just over 7% lower, than those on graphite, against marks of 25% and 7%. It met our marks on 6 bond lengths in graphene's holes (1.2% off on average; 4 are EXAFS fits of N-doped carbon powders) and on adatoms' sites and magnetism (5 of 6 right, but not Co's site).", "known_errors": "The search can miss a lower path or minimum. A second one, with other random starts and twice the effort, moved 5 of 58 random cases' barriers by over 0.1 eV: one down by 0.4 eV (53%), and four up by 8 to 14%. Another learned potential led DFT to a barrier over 0.1 eV lower in 2 of 27 (by 4 to 5%), and to such a deeper minimum in 1 of 28 (by 7% of its binding). Cells about twice as large moved 10 barriers by 0.05 eV on average (1.5% of their mean, but 45% of the smallest), and their binding energies by up to 7%, though the cases that depend most on the k-mesh weren't among them. In 4 cases VASP, on the same structures, differed by up to 0.02 eV in the barrier (at most 8%) and up to 0.13 eV in the binding energy (29% of that one).", "definitions": "A minimum counts if the guest has pulled none of the sheet's atoms from its place and lies within 3.3 Å of the defect's axis, or else only where no other was found. A landing is the lowest such one that an atom dropped from that side relaxed into, which can lie within the sheet, or at which the proposed paths stopped at over 2.2 Å from the middle on that side, if the way from there has the same top. A barrier is the path's top over that landing, so it leaves out the energy to get away again afterwards. The binding energy is the free atom's and the empty sheet's, less that of the deepest minimum that counts, which needn't lie on the path. A height is over the sheet's middle plane, as that lies about the atom. The solid metal is rhombohedral Bi.", "empty_sheet": {"cell": "W27Se53", "unstrained_lattice_constant_A": 3.299, "faces_are_alike": false, "widest_straight_channel_radius_to_the_nuclei_A": 1.81, "cell_moment_muB": {"r²SCAN+rVV10": 0.0, "HSE06+rVV10": 0.0, "rev-vdW-DF2": 0.0, "RPBE": 0.0}, "highest_filled_and_lowest_empty_level_from_the_upper_vacuum_eV": {"r²SCAN+rVV10": [-5.37, -4.03], "HSE06+rVV10": [-5.6, -3.85]}, "about": "This is the lowest form that was found from starts near the plain cut. One whose atoms have hopped to other sites could be lower.", "largest_move_as_the_opening_relaxed_A": 0.21}, "free_atom_moment_muB": {"r²SCAN+rVV10": 3.0, "HSE06+rVV10": 3.0, "rev-vdW-DF2": 3.0, "RPBE": 3.0}, "energies": {"barrier_from_above_eV": {"r²SCAN+rVV10": 7.69, "HSE06+rVV10": 7.68, "rev-vdW-DF2": 7.41, "RPBE": 7.4}, "barrier_from_below_eV": {"r²SCAN+rVV10": 5.12, "HSE06+rVV10": 4.64, "rev-vdW-DF2": 4.74, "RPBE": 5.42}, "binding_energy_eV": {"r²SCAN+rVV10": 2.84, "HSE06+rVV10": 3.38, "rev-vdW-DF2": 2.99, "RPBE": 1.92}, "top_over_the_free_atom_eV": {"r²SCAN+rVV10": 4.84, "HSE06+rVV10": 4.3, "rev-vdW-DF2": 4.42, "RPBE": 5.48}, "deepest_minimum_over_the_solid_metal_eV": {"r²SCAN+rVV10": -0.3}, "top_over_the_solid_metal_eV": {"r²SCAN+rVV10": 7.39}, "deepest_minimum_over_an_adatom_on_the_perfect_sheet_eV": {"r²SCAN+rVV10": -2.55, "HSE06+rVV10": -3.03, "rev-vdW-DF2": -2.66, "RPBE": -1.99}, "top_over_an_adatom_on_the_perfect_sheet_eV": {"r²SCAN+rVV10": 5.13, "HSE06+rVV10": 4.65, "rev-vdW-DF2": 4.75, "RPBE": 5.42}}, "agreement": {"barrier_from_above": "The 4 functionals span 0.29 eV (4% of r²SCAN+rVV10's value), and agree on the sign.", "binding_energy": "The 4 functionals span 1.46 eV (51% of r²SCAN+rVV10's value), and agree on the sign.", "top_over_the_free_atom": "The 4 functionals span 1.18 eV (24% of r²SCAN+rVV10's value), and agree on the sign."}, "rates": {"about": "log₁₀ of the passages a second of an atom at the upper landing, by Arrhenius's law with an assumed, and not calculated, attempt frequency of 10¹³ per second. It leaves out getting away on the far side, and the atom's leaving by easier ways.", "at_100_C": {"r²SCAN+rVV10": -90.9, "HSE06+rVV10": -90.7, "rev-vdW-DF2": -87.1, "RPBE": -86.9, "spread_in_decades": 3.9}, "at_400_C": {"r²SCAN+rVV10": -44.6, "HSE06+rVV10": -44.5, "rev-vdW-DF2": -42.5, "RPBE": -42.4, "spread_in_decades": 2.2}}, "landing_from_above": {"height_A": 2.14, "nearest_neighbours_A": {"W": [2.86, 2.87, 2.88]}, "guest_hirshfeld_moment_muB": 0.2, "guest_bader_charge_e": 0.17, "largest_move_of_a_sheet_atom_A": 0.23, "cell_moment_muB": {"r²SCAN+rVV10": 1.0, "HSE06+rVV10": 1.0, "rev-vdW-DF2": 1.0, "RPBE": 1.0}, "highest_filled_and_lowest_empty_level_from_the_upper_vacuum_eV": {"r²SCAN+rVV10": [-5.19, -4.92], "HSE06+rVV10": [-5.41, -4.85]}}, "landing_from_below": {"height_A": -4.85, "nearest_neighbours_A": {"Se": [3.69, 3.7, 3.7]}, "guest_hirshfeld_moment_muB": 2.66, "guest_bader_charge_e": 0.07, "largest_move_of_a_sheet_atom_A": 0.01, "cell_moment_muB": {"r²SCAN+rVV10": 3.0, "HSE06+rVV10": 3.0, "rev-vdW-DF2": 3.0, "RPBE": 3.0}, "highest_filled_and_lowest_empty_level_from_the_upper_vacuum_eV": {"r²SCAN+rVV10": [-5.17, -4.03], "HSE06+rVV10": [-5.38, -3.87]}}, "top_of_the_path": {"height_A": -1.66, "nearest_neighbours_A": {"Se": [2.55, 2.73], "W": [2.79, 2.96]}, "guest_hirshfeld_moment_muB": 0.03, "guest_bader_charge_e": 0.41, "sheet_bonds_opened": ["Se–W from 2.50 to 5.16 Å"], "sheet_bonds_made": ["Se–W from 4.31 to 2.99 Å", "Se–W from 4.24 to 2.65 Å"], "largest_move_of_a_sheet_atom_A": 1.55, "cell_moment_muB": {"r²SCAN+rVV10": 1.0, "HSE06+rVV10": 1.0, "rev-vdW-DF2": 1.0, "RPBE": 1.0}, "highest_filled_and_lowest_empty_level_from_the_upper_vacuum_eV": {"r²SCAN+rVV10": [-4.87, -4.44], "HSE06+rVV10": [-5.1, -4.33]}, "energy_of_bending_the_sheet_alone_eV": 6.95}, "path": {"about": "From above to below, in r²SCAN+rVV10, without the finer mesh. Energies count from the landing from above, and the images' include the smearing's entropy.", "steps": [{"minimum_eV": 0.0, "height_A": 2.14, "nearest_neighbours_A": {"W": [2.86, 2.87, 2.88]}}, {"hop": "climbed", "top_eV": 7.68, "images_height_A": [2.14, 1.39, 0.92, 0.33, -0.38, -1.66, -2.7, -3.13, -3.23], "images_eV": [0.0, 2.76, 3.99, 4.73, 5.98, 7.68, 6.61, 5.95, 5.31], "images_cell_moment_muB": [1.0, 1.0, 1.0, 1.0, 1.0, 1.0, 1.0, 1.0, 1.0]}, {"minimum_eV": 5.31, "height_A": -3.23, "nearest_neighbours_A": {"W": [2.8], "Se": [2.81, 2.82]}}, {"hop": "not climbed, as it looked far lower than the highest"}, {"minimum_eV": 2.92, "height_A": -4.35, "nearest_neighbours_A": {"Se": [2.66]}}, {"hop": "not climbed, as it looked far lower than the highest"}, {"minimum_eV": 2.58, "height_A": -4.85, "nearest_neighbours_A": {"Se": [3.69, 3.7, 3.7]}}], "crosses_this_far_from_the_axis_A": 0.7, "higher_paths_tops_eV": [8.75]}, "structures": {"about": "Cartesian positions in Å, from r²SCAN+rVV10, of the guest and of 24 of the sheet's atoms about its way.", "cell": [[14.846, 8.572, 0.0], [-14.846, 8.572, 0.0], [0.0, 0.0, 17.0]], "empty": ["W 3.27 -1.89 -0.04", "W 1.53 0.88 -0.10", "Se 3.18 0.00 1.62", "Se 3.28 0.02 -1.70", "W 4.92 0.96 0.00", "W -1.53 0.88 -0.10", "Se 0.00 0.00 -1.87", "Se -1.59 2.75 1.62", "Se -1.66 2.83 -1.70", "W 0.00 3.77 -0.04", "Se 1.59 2.75 1.62", "Se 1.66 2.83 -1.70", "W 3.29 3.78 0.00", "Se 4.93 2.85 1.68", "Se 4.95 2.86 -1.65", "W -3.27 -1.89 -0.04", "Se -1.59 -2.75 1.62", "Se -1.62 -2.85 -1.70", "W 1.63 -4.74 0.00", "W 0.00 -1.77 -0.10", "Se 1.59 -2.75 1.62", "Se 1.62 -2.85 -1.70", "Se -3.18 0.00 1.62", "Se -3.28 0.02 -1.70"], "landing_from_above": ["Bi 0.02 0.00 2.16", "W 3.30 -1.89 0.01", "W 1.64 0.99 0.02", "Se 3.31 0.02 1.67", "Se 3.29 0.00 -1.65", "W 4.96 0.96 0.00", "W -1.64 0.92 -0.01", "Se 0.01 0.00 -1.64", "Se -1.63 2.84 1.66", "Se -1.64 2.84 -1.66", "W 0.03 3.81 0.00", "Se 1.67 2.89 1.68", "Se 1.66 2.87 -1.67", "W 3.31 3.82 -0.01", "Se 4.96 2.87 1.66", "Se 4.95 2.86 -1.67", "W -3.29 -1.92 0.00", "Se -1.67 -2.88 1.68", "Se -1.66 -2.87 -1.68", "W 1.64 -4.76 0.00", "W -0.06 -1.90 0.01", "Se 1.63 -2.85 1.67", "Se 1.64 -2.84 -1.65", "Se -3.29 -0.02 1.66", "Se -3.30 0.00 -1.67"], "landing_from_below": ["Bi 1.80 -1.04 -4.91", "W 3.26 -1.88 -0.04", "W 1.53 0.88 -0.11", "Se 3.18 0.00 1.62", "Se 3.29 0.02 -1.70", "W 4.92 0.96 0.01", "W -1.53 0.89 -0.10", "Se 0.00 0.00 -1.88", "Se -1.59 2.75 1.62", "Se -1.66 2.83 -1.70", "W 0.00 3.77 -0.04", "Se 1.59 2.75 1.62", "Se 1.66 2.83 -1.70", "W 3.29 3.78 0.00", "Se 4.93 2.85 1.68", "Se 4.95 2.86 -1.65", "W -3.26 -1.88 -0.04", "Se -1.58 -2.75 1.62", "Se -1.62 -2.85 -1.70", "W 1.63 -4.74 0.01", "W 0.00 -1.77 -0.11", "Se 1.59 -2.75 1.62", "Se 1.62 -2.86 -1.70", "Se -3.18 0.00 1.62", "Se -3.28 0.02 -1.70"], "top_of_the_path": ["Bi 1.21 0.25 -1.96", "W 3.38 -1.97 -0.17", "W 2.87 1.65 -0.22", "Se 3.33 -0.07 1.53", "Se 3.90 -0.16 -1.86", "W 5.28 0.77 0.10", "W -1.79 0.64 -0.49", "Se -1.12 -0.45 -2.71", "Se -1.49 2.50 1.36", "Se -1.65 2.85 -1.82", "W 0.00 3.90 -0.12", "Se 1.63 2.90 1.55", "Se 1.74 3.32 -1.83", "W 3.27 4.20 0.07", "Se 4.86 2.83 1.69", "Se 4.86 2.82 -1.52", "W -3.44 -1.99 -0.16", "Se -1.64 -2.71 1.43", "Se -1.92 -3.14 -1.88", "W 1.60 -4.71 -0.08", "W -0.32 -1.84 -0.54", "Se 1.42 -2.57 1.30", "Se 1.65 -2.94 -1.89", "Se -3.20 -0.08 1.46", "Se -3.74 -0.07 -1.83"]}, "run_times": ["relaxation with r²SCAN+rVV10 in our DFT code (3 atoms): 8 s on 8 vCPUs (AMD EPYC).", "starting structures, relaxed by the learned potential PET-MAD-S 1.6 (80 atoms): 46 s on 4 vCPUs (AMD EPYC).", "r²SCAN+rVV10 relaxations in our DFT code, with searches for lower electronic states, 22 runs (80 to 81 atoms): 137 to 854 s each on 16 vCPUs (AMD EPYC).", "a search for resting places and paths, by the learned potential PET-MAD-S 1.6 (81 atoms): 1,723 s on 8 vCPUs (AMD EPYC).", "r²SCAN+rVV10 climbing elastic band in our DFT code, with a search for lower electronic states at its top, 2 runs (81 atoms): 1,858 to 2,319 s each on 16 vCPUs (AMD EPYC).", "single points in our DFT code, with searches for lower electronic states, by r²SCAN+rVV10, rev-vdW-DF2, RPBE, 5 runs (1 to 81 atoms): 51 to 2,078 s each on 16 vCPUs (AMD EPYC, Intel Xeon).", "HSE06+rVV10 single point in our DFT code, started from r²SCAN+rVV10's, with searches for lower electronic states, 4 runs (1 to 81 atoms): 17 to 58 s each on one H200.", "single points in our DFT code, with searches for lower electronic states, by r²SCAN+rVV10 (80 atoms): 918 s on 16 vCPUs (Intel Xeon).", "HSE06+rVV10 single point in our DFT code, started from r²SCAN+rVV10's, with searches for lower electronic states (80 atoms): 42 s on one H100.", "r²SCAN+rVV10 relaxation of the solid metal in our DFT code (2 atoms): 22 s on 8 vCPUs (AMD EPYC)."]}